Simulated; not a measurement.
{"material": "amorphous Ti₁O₁.₄₅N₀.₃₆ on monolayer MoSe₂", "family": "amorphous insulators on monolayer channels", "design": {"channel": "MoSe2", "host": "Ti", "guest": null, "share": 0.3, "nitrogen": 0.2}, "what": "one periodic stack of amorphous Ti₁O₁.₄₅N₀.₃₆ and monolayer MoSe₂, with two interfaces", "formula": "Mo12Ti45H8N18O67Se24", "method": "A stack is periodic, with one perfect trigonal prismatic sheet of 12 formula units between the two faces of a film of the insulator. The film was melted and quenched alone by the learned potential PET-MAD, with every mass set to 25 u, and four hydrogens on each face, which extra anions balance (two H₂O in an oxide). Restraints kept it within 21 Å, the anions apart, and each hydrogen on an anion near its face. That potential, with D3's dispersion, laid the sheet on the film and set the stack's height. Then r²SCAN+rVV10 relaxed its atoms for up to about eight steps at Γ, and r²SCAN at one other k-point lined up the sheet and the film's middle by the potentials at their atoms. The insulator's edges are medians over 6 cells of the glass alone, which PET-MAD quenched and r²SCAN relaxed. They are from PBE0 with 1/ε∞ of exact exchange, in one snapshot of PET-MAD's zero-point and 300 K vibrations. The sheet is cut from the 2H crystal, as r²SCAN+rVV10 relaxes that. Its edges are the free sheet's in HSE06, each moved as spin–orbit coupling moves r²SCAN's. The code is our DFT code, but for the crystal, the spin–orbit shifts and the glass's ε∞, which are VASP's.", "check_against_measurements": {"summary": "This method failed its check, against 20 barriers for holes by photoemission on MoS₂ and WS₂ of one or more layers. A change of insulator was 1.31 eV off (root mean square), where 0.5 was allowed and predicting no change gives 1.28. The values were 1.0 eV off, and the worst, one each of TiO₂ and ZnO, 2.5 eV. Three changes of channel on silica were 0.95 eV off, against 0.57. Six conduction edges by internal photoemission were from 0.4 eV too low to 1.4 eV too high. These figures are from before hydrogen was tethered to the anions in the melt. The channel's gap, which the barrier for electrons subtracts, is unchecked, as are the density, the permittivity and the bonds.", "properties": {}}, "caveats": ["The barriers rest on the dipoles of the film's faces, which the potential and the assumed amount of hydrogen set, and the standard errors leave that out. The potential feels no long-range field, and nothing keeps a film unpolarised. So a stack's barriers are for the film's middle, between faces whose own can differ by 2 eV. An insulator that is grown on a sheet may meet it quite differently, and its screening of the sheet's gap isn't included.", "A stack has a gap if r²SCAN gives it over 0.3 eV at its one k-point. The others are averaged in, and the mean is unsound if they are the majority.", "By our own rule, a cell is partly crystallised if its cations' strongest Bragg peak is over half a perfect crystal's. Glassy ones have 0.15 to 0.4 of it, and some lie between.", "The hybrid's gaps of these glasses can miss those of real films by about 2 eV either way. Silica's is 9.9 eV against a measured 8.9 (Afanas'ev and Stesmans, 2000).", "The quick quench leaves defects in some films, such as molecules of water, or silicon with under four anions."], "this_stack": {"electron_barrier_ev": 0.142, "hole_barrier_ev": 1.496, "r2scan_gap_at_one_k_point_ev": 1.654}, "mean_of_all_stacks": {"electron_barrier_ev": -0.059, "hole_barrier_ev": 1.697, "percent_with_a_gap": 100.0}, "partly_crystallised": false, "strongest_bragg_peak_of_the_cations": 0.285, "closest_pair_across_without_hydrogen": {"atoms": "Se–O", "angstrom": 3.04}, "hydrogens_on_no_anion": 0, "oxygens_with_two_or_more_hydrogens": 1, "quench_ps": 15.0, "structure_from_learned_potential": {"lattice_angstrom": [[11.46, 0.0, 0.0], [-5.73, 9.924, 0.0], [0.0, 0.0, 22.488]], "sites_fractional": [["Mo", 0.1678, 0.6379, 0.0824], ["Se", 0.835, 0.3035, 0.0101], ["Se", 0.8355, 0.3077, 0.1558], ["Mo", 0.3353, 0.9739, 0.0822], ["Se", 0.0021, 0.6383, 0.0085], ["Se", 0.0019, 0.6393, 0.1562], ["Mo", 0.1695, 0.1392, 0.0816], ["Se", 0.8355, 0.8055, 0.0083], ["Se", 0.8354, 0.8058, 0.1562], ["Mo", 0.3353, 0.4723, 0.0823], ["Se", 0.0021, 0.1384, 0.0082], ["Se", 0.0043, 0.1371, 0.1544], ["Mo", 0.5038, 0.8067, 0.0825], ["Se", 0.1685, 0.4716, 0.0088], ["Se", 0.1672, 0.4701, 0.1555], ["Mo", 0.5031, 0.3065, 0.0823], ["Se", 0.1675, 0.9716, 0.0091], ["Se", 0.1683, 0.9728, 0.1557], ["Mo", 0.6695, 0.6399, 0.0824], ["Se", 0.3365, 0.3066, 0.0082], ["Se", 0.3358, 0.3059, 0.1558], ["Mo", 0.835, 0.9715, 0.0822], ["Se", 0.5023, 0.6389, 0.0093], ["Se", 0.5021, 0.6393, 0.156], ["Mo", 0.669, 0.1381, 0.0835], ["Se", 0.3346, 0.8059, 0.0095], ["Se", 0.3359, 0.8079, 0.1545], ["Mo", 0.8355, 0.4727, 0.0822], ["Se", 0.5036, 0.1393, 0.0093], ["Se", 0.5017, 0.1398, 0.1565], ["Mo", 0.0011, 0.8053, 0.0823], ["Se", 0.6694, 0.4729, 0.0084], ["Se", 0.6692, 0.4732, 0.1561], ["Mo", 0.0017, 0.3041, 0.0824], ["Se", 0.669, 0.973, 0.0089], ["Se", 0.6696, 0.9719, 0.1568], ["O", 0.668, 0.4864, 0.5623], ["O", 0.2766, 0.9711, 0.8835], ["Ti", 0.3041, 0.6434, 0.8372], ["O", 0.6932, 0.9984, 0.3549], ["Ti", 0.318, 0.896, 0.7194], ["O", 0.1552, 0.6084, 0.8758], ["N", 0.9118, 0.2375, 0.3892], ["O", 0.1195, 0.092, 0.7001], ["O", 0.4097, 0.059, 0.6645], ["O", 0.1647, 0.3104, 0.7449], ["Ti", 0.7106, 0.4443, 0.3711], ["O", 0.2961, 0.2252, 0.3901], ["O", 0.8328, 0.5307, 0.6524], ["O", 0.6808, 0.777, 0.823], ["Ti", 0.4039, 0.6958, 0.7074], ["Ti", 0.012, 0.9961, 0.6305], ["N", 0.5654, 0.9767, 0.4503], ["N", 0.8935, 0.522, 0.421], ["Ti", 0.8753, 0.1866, 0.6352], ["O", 0.164, 0.119, 0.8354], ["O", 0.5231, 0.7525, 0.6189], ["Ti", 0.9668, 0.7216, 0.7745], ["O", 0.3957, 0.2991, 0.7846], ["Ti", 0.599, 0.8526, 0.4122], ["O", 0.5313, 0.7221, 0.4829], ["O", 0.454, 0.9193, 0.5559], ["O", 0.3702, 0.3143, 0.666], ["Ti", 0.1543, 0.4885, 0.5917], ["O", 0.1326, 0.8006, 0.7149], ["O", 0.7679, 0.2044, 0.474], ["O", 0.8309, 0.8984, 0.3081], ["O", 0.5149, 0.0765, 0.3576], ["O", 0.7149, 0.0247, 0.5766], ["Ti", 0.7828, 0.4579, 0.7293], ["O", 0.0056, 0.4222, 0.5354], ["Ti", 0.328, 0.1225, 0.8382], ["Ti", 0.505, 0.5598, 0.4434], ["Ti", 0.5777, 0.8885, 0.8053], ["O", 0.9791, 0.0067, 0.545], ["O", 0.0211, 0.8512, 0.345], ["O", 0.1158, 0.491, 0.4314], ["Ti", 0.6348, 0.0787, 0.5231], ["O", 0.0685, 0.126, 0.351], ["Ti", 0.6784, 0.9156, 0.6552], ["Ti", 0.9002, 0.8805, 0.4842], ["O", 0.9477, 0.6453, 0.5568], ["Ti", 0.0039, 0.6678, 0.3657], ["O", 0.1447, 0.4003, 0.3319], ["O", 0.5448, 0.1671, 0.5582], ["O", 0.199, 0.8939, 0.5849], ["O", 0.3399, 0.1673, 0.5192], ["Ti", 0.0639, 0.4315, 0.752], ["Ti", 0.8845, 0.4593, 0.5814], ["O", 0.5094, 0.2178, 0.869], ["Ti", 0.541, 0.3561, 0.5091], ["N", 0.3969, 0.8234, 0.7772], ["O", 0.2817, 0.6193, 0.544], ["O", 0.0013, 0.3694, 0.8234], ["Ti", 0.3731, 0.9146, 0.3969], ["O", 0.7799, 0.2764, 0.6079], ["N", 0.5989, 0.8207, 0.7288], ["O", 0.2667, 0.4779, 0.6482], ["Ti", 0.9722, 0.5194, 0.8505], ["Ti", 0.1366, 0.0158, 0.376], ["O", 0.281, 0.6429, 0.2724], ["O", 0.5461, 0.3472, 0.3289], ["Ti", 0.1918, 0.3135, 0.3932], ["O", 0.7966, 0.4113, 0.5092], ["Ti", 0.9314, 0.3879, 0.4572], ["O", 0.4378, 0.4326, 0.5054], ["N", 0.9564, 0.8107, 0.6385], ["O", 0.8987, 0.743, 0.4366], ["N", 0.772, 0.6006, 0.7614], ["Ti", 0.4489, 0.7568, 0.5496], ["N", 0.6016, 0.3005, 0.6931], ["Ti", 0.6935, 0.1437, 0.3948], ["O", 0.188, 0.7501, 0.3892], ["Ti", 0.7983, 0.1684, 0.7583], ["O", 0.8887, 0.0828, 0.7864], ["O", 0.9851, 0.6935, 0.8507], ["Ti", 0.8846, 0.0788, 0.3379], ["O", 0.2897, 0.0121, 0.3551], ["Ti", 0.4451, 0.201, 0.3726], ["O", 0.4832, 0.5581, 0.7411], ["N", 0.6804, 0.0769, 0.6909], ["Ti", 0.8086, 0.7744, 0.3602], ["O", 0.6604, 0.0703, 0.8321], ["O", 0.7855, 0.7382, 0.534], ["Ti", 0.3513, 0.0123, 0.5431], ["Ti", 0.2048, 0.5876, 0.367], ["O", 0.0694, 0.5647, 0.6295], ["Ti", 0.5996, 0.1693, 0.6467], ["O", 0.3413, 0.5015, 0.8541], ["Ti", 0.6721, 0.2407, 0.8567], ["N", 0.2601, 0.5654, 0.7596], ["O", 0.1445, 0.2653, 0.4729], ["N", 0.4807, 0.7862, 0.8799], ["N", 0.9262, 0.2908, 0.7057], ["Ti", 0.6596, 0.6812, 0.7453], ["Ti", 0.2026, 0.2892, 0.6611], ["Ti", 0.1637, 0.1439, 0.5155], ["O", 0.3321, 0.782, 0.6653], ["O", 0.3214, 0.9462, 0.4692], ["O", 0.0939, 0.9952, 0.4565], ["Ti", 0.7853, 0.6567, 0.6088], ["N", 0.4196, 0.7707, 0.3737], ["O", 0.8103, 0.3966, 0.8887], ["O", 0.6252, 0.6941, 0.3817], ["O", 0.1747, 0.1603, 0.5982], ["Ti", 0.9504, 0.3501, 0.3221], ["N", 0.9691, 0.5401, 0.7633], ["O", 0.7324, 0.2949, 0.7818], ["O", 0.3506, 0.4836, 0.3999], ["O", 0.8039, 0.6106, 0.3327], ["O", 0.8113, 0.9156, 0.4274], ["Ti", 0.8107, 0.5835, 0.4867], ["N", 0.8665, 0.011, 0.6562], ["Ti", 0.0747, 0.7501, 0.6261], ["Ti", 0.0381, 0.0653, 0.7756], ["O", 0.6956, 0.6943, 0.663], ["O", 0.3429, 0.054, 0.7678], ["O", 0.5544, 0.2547, 0.438], ["N", 0.8994, 0.1939, 0.2754], ["Ti", 0.4203, 0.2193, 0.7131], ["N", 0.0384, 0.552, 0.3206], ["N", 0.6426, 0.5003, 0.4435], ["O", 0.7576, 0.3129, 0.3472], ["O", 0.0527, 0.2863, 0.6091], ["Ti", 0.3332, 0.4262, 0.7834], ["O", 0.9622, 0.8834, 0.7783], ["H", 0.1867, 0.5998, 0.26], ["H", 0.4465, 0.7672, 0.3306], ["H", 0.3196, 0.7331, 0.2562], ["H", 0.8924, 0.1699, 0.2317], ["H", 0.7741, 0.826, 0.8356], ["H", 0.5298, 0.7514, 0.9055], ["H", 0.1873, 0.8928, 0.882], ["H", 0.4573, 0.8457, 0.9052]]}, "structure_after_r2scan": {"lattice_angstrom": [[11.46, 0.0, 0.0], [-5.73, 9.924, 0.0], [0.0, 0.0, 22.488]], "sites_fractional": [["Mo", 0.128, 0.5835, 0.0781], ["Se", 0.7917, 0.2474, 0.0046], ["Se", 0.7933, 0.2516, 0.1517], ["Mo", 0.2944, 0.9189, 0.0782], ["Se", 0.9625, 0.5852, 0.0047], ["Se", 0.9612, 0.5828, 0.1524], ["Mo", 0.1291, 0.084, 0.0777], ["Se", 0.7952, 0.7504, 0.0047], ["Se", 0.7945, 0.7493, 0.1532], ["Mo", 0.2951, 0.4172, 0.0777], ["Se", 0.9611, 0.083, 0.0042], ["Se", 0.9633, 0.0829, 0.1514], ["Mo", 0.4628, 0.7507, 0.0791], ["Se", 0.1275, 0.4167, 0.0039], ["Se", 0.1283, 0.4167, 0.1517], ["Mo", 0.4626, 0.2511, 0.078], ["Se", 0.126, 0.9153, 0.0049], ["Se", 0.1281, 0.9182, 0.1527], ["Mo", 0.6285, 0.5836, 0.0786], ["Se", 0.2959, 0.2506, 0.0035], ["Se", 0.2958, 0.251, 0.1517], ["Mo", 0.7954, 0.9165, 0.0791], ["Se", 0.4624, 0.5847, 0.0046], ["Se", 0.4616, 0.5827, 0.1524], ["Mo", 0.6269, 0.0827, 0.0795], ["Se", 0.2962, 0.7519, 0.005], ["Se", 0.2948, 0.7531, 0.1509], ["Mo", 0.7946, 0.4176, 0.0776], ["Se", 0.4622, 0.0834, 0.0046], ["Se", 0.4606, 0.0846, 0.1529], ["Mo", 0.9613, 0.7503, 0.0792], ["Se", 0.6286, 0.4181, 0.0038], ["Se", 0.6288, 0.4171, 0.1523], ["Mo", 0.9606, 0.2497, 0.0781], ["Se", 0.6299, 0.918, 0.0061], ["Se", 0.6291, 0.9169, 0.1537], ["O", 0.6722, 0.5097, 0.5665], ["O", 0.2709, 0.0014, 0.8859], ["Ti", 0.3146, 0.6639, 0.8344], ["O", 0.6948, 0.9994, 0.3566], ["Ti", 0.3274, 0.9138, 0.7251], ["O", 0.1678, 0.6293, 0.8752], ["N", 0.9119, 0.2248, 0.3883], ["O", 0.1457, 0.116, 0.6978], ["O", 0.4228, 0.0752, 0.6685], ["O", 0.1789, 0.3317, 0.7402], ["Ti", 0.7123, 0.448, 0.3776], ["O", 0.2994, 0.2273, 0.39], ["O", 0.8391, 0.5429, 0.6535], ["O", 0.7068, 0.8143, 0.8157], ["Ti", 0.4056, 0.6898, 0.6934], ["Ti", 0.0304, 0.0155, 0.631], ["N", 0.5922, 0.9789, 0.4631], ["N", 0.9004, 0.5361, 0.4271], ["Ti", 0.8915, 0.2031, 0.6387], ["O", 0.1826, 0.1604, 0.8328], ["O", 0.5346, 0.7708, 0.6118], ["Ti", 0.9787, 0.7447, 0.7759], ["O", 0.4164, 0.3235, 0.7843], ["Ti", 0.6053, 0.8559, 0.4133], ["O", 0.5362, 0.7223, 0.4827], ["O", 0.4741, 0.9499, 0.5652], ["O", 0.3907, 0.3369, 0.6644], ["Ti", 0.171, 0.5155, 0.5914], ["O", 0.1422, 0.8164, 0.7179], ["O", 0.7809, 0.2222, 0.4774], ["O", 0.8322, 0.8979, 0.3068], ["O", 0.5235, 0.0823, 0.3696], ["O", 0.7298, 0.0404, 0.5837], ["Ti", 0.792, 0.4755, 0.7318], ["O", 0.0198, 0.4466, 0.5371], ["Ti", 0.3419, 0.1516, 0.8395], ["Ti", 0.5084, 0.5628, 0.4443], ["Ti", 0.5788, 0.9118, 0.8007], ["O", 0.9951, 0.019, 0.5453], ["O", 0.0244, 0.8561, 0.3448], ["O", 0.1155, 0.4938, 0.4307], ["Ti", 0.653, 0.1004, 0.5303], ["O", 0.0737, 0.1308, 0.346], ["Ti", 0.6925, 0.9202, 0.6554], ["Ti", 0.9133, 0.8931, 0.4836], ["O", 0.9582, 0.6586, 0.5613], ["Ti", 0.0029, 0.6748, 0.367], ["O", 0.1447, 0.404, 0.332], ["O", 0.5551, 0.1883, 0.5613], ["O", 0.21, 0.9163, 0.5884], ["O", 0.3464, 0.1736, 0.5176], ["Ti", 0.0734, 0.4576, 0.7498], ["Ti", 0.8951, 0.4713, 0.5866], ["O", 0.5232, 0.2375, 0.8709], ["Ti", 0.5526, 0.3711, 0.514], ["N", 0.3996, 0.8618, 0.7893], ["O", 0.2945, 0.657, 0.5449], ["O", 0.0179, 0.3937, 0.8217], ["Ti", 0.3673, 0.9154, 0.3986], ["O", 0.7895, 0.2838, 0.6079], ["N", 0.5851, 0.8262, 0.7252], ["O", 0.2971, 0.5116, 0.6446], ["Ti", 0.9852, 0.5388, 0.8516], ["Ti", 0.1415, 0.0231, 0.3732], ["O", 0.293, 0.6329, 0.2763], ["O", 0.5548, 0.3502, 0.333], ["Ti", 0.1978, 0.3191, 0.3914], ["O", 0.8008, 0.4259, 0.5166], ["Ti", 0.9356, 0.4044, 0.4613], ["O", 0.4391, 0.4355, 0.5064], ["N", 0.9702, 0.8268, 0.6419], ["O", 0.908, 0.7536, 0.4381], ["N", 0.7823, 0.6236, 0.7585], ["Ti", 0.4662, 0.7881, 0.5432], ["N", 0.6158, 0.313, 0.6952], ["Ti", 0.7065, 0.1454, 0.4003], ["O", 0.1859, 0.7553, 0.3907], ["Ti", 0.8119, 0.1883, 0.7623], ["O", 0.9079, 0.1082, 0.7869], ["O", 0.9938, 0.7121, 0.8516], ["Ti", 0.8866, 0.0795, 0.3344], ["O", 0.2964, 0.0163, 0.3556], ["Ti", 0.4519, 0.2051, 0.3775], ["O", 0.4974, 0.5708, 0.7396], ["N", 0.6932, 0.0865, 0.6978], ["Ti", 0.8105, 0.7794, 0.3615], ["O", 0.675, 0.0915, 0.8343], ["O", 0.8029, 0.7549, 0.537], ["Ti", 0.3644, 0.0282, 0.546], ["Ti", 0.2016, 0.596, 0.366], ["O", 0.0828, 0.5802, 0.6346], ["Ti", 0.6103, 0.1771, 0.6514], ["O", 0.3494, 0.5192, 0.8515], ["Ti", 0.6863, 0.2594, 0.8605], ["N", 0.2751, 0.5889, 0.7559], ["O", 0.1486, 0.2739, 0.4705], ["N", 0.4996, 0.7941, 0.8741], ["N", 0.9329, 0.3136, 0.707], ["Ti", 0.6697, 0.7039, 0.7447], ["Ti", 0.2228, 0.3098, 0.6587], ["Ti", 0.1741, 0.156, 0.5132], ["O", 0.3412, 0.7974, 0.6694], ["O", 0.3343, 0.9483, 0.4736], ["O", 0.1017, 0.0048, 0.4541], ["Ti", 0.7969, 0.6756, 0.6129], ["N", 0.4217, 0.7819, 0.3763], ["O", 0.8284, 0.416, 0.8918], ["O", 0.6272, 0.7006, 0.3815], ["O", 0.1879, 0.186, 0.5953], ["Ti", 0.9526, 0.3515, 0.3267], ["N", 0.9777, 0.5612, 0.7638], ["O", 0.7458, 0.3178, 0.7863], ["O", 0.3558, 0.4846, 0.399], ["O", 0.8056, 0.6129, 0.3371], ["O", 0.8204, 0.921, 0.4259], ["Ti", 0.8202, 0.5998, 0.4922], ["N", 0.8881, 0.0321, 0.659], ["Ti", 0.0892, 0.7681, 0.6285], ["Ti", 0.0588, 0.0937, 0.7736], ["O", 0.7187, 0.746, 0.6629], ["O", 0.345, 0.076, 0.7691], ["O", 0.5618, 0.271, 0.4422], ["N", 0.9054, 0.2046, 0.2743], ["Ti", 0.4327, 0.2369, 0.7135], ["N", 0.038, 0.5576, 0.3231], ["N", 0.6536, 0.5162, 0.4483], ["O", 0.7698, 0.3205, 0.3584], ["O", 0.0693, 0.3162, 0.6138], ["Ti", 0.344, 0.4432, 0.7821], ["O", 0.9839, 0.9107, 0.7785], ["H", 0.2261, 0.5511, 0.2564], ["H", 0.4505, 0.775, 0.3341], ["H", 0.2889, 0.7029, 0.2531], ["H", 0.9539, 0.209, 0.2356], ["H", 0.802, 0.8782, 0.821], ["H", 0.5545, 0.7554, 0.8917], ["H", 0.1829, 0.9216, 0.8832], ["H", 0.4817, 0.8461, 0.9062]]}, "definitions": "The barrier for holes is the channel's valence edge less the insulator's, and that for electrons is the insulator's conduction edge less the channel's. By our own rule, the glass's valence edge passes over one filled level for every 20 anions, which in oxides usually puts it 0.2 to 0.7 eV under the highest, and with nitrogen can put it further. Its conduction edge passes over up to as many empty levels that are spread over fewer than ten atoms.", "run_times": ["r²SCAN and HSE06 on the channel in our DFT code, 2 runs (3 to 12 atoms): 10 to 58 s each on 16 vCPUs (AMD EPYC).", "melt, quench and vibrations of the glass with PET-MAD, 6 runs (107 atoms): 2,569 to 3,257 s each on 4 vCPUs (AMD EPYC).", "r²SCAN relaxation of the glass in our DFT code, 6 runs (107 atoms): 249 to 757 s each on 16 vCPUs (AMD EPYC).", "levels of the glass in our DFT code, once with HSE06 and twice with dielectric-dependent PBE0, 6 runs (107 atoms): 299 to 1,063 s each on 16 vCPUs (AMD EPYC, Intel Xeon).", "melt and quench of the film with PET-MAD, 16 runs (138 atoms): 1,024 to 2,272 s each on 4 vCPUs (AMD EPYC, Intel Xeon).", "relaxation of the sheet on the film with PET-MAD and D3, 16 runs (174 atoms): 271 to 830 s each on 4 vCPUs (AMD EPYC, Intel Xeon).", "r²SCAN+rVV10 relaxation of the stack in our DFT code, 16 runs (174 atoms): 95 to 164 s each on 16 vCPUs (AMD EPYC, Intel Xeon)."]}